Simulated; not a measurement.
{"formula": "CaY2CuAu2In3", "space_group": "Amm2", "property": "Mössbauer parameters", "of": {"nucleus": "197Au"}, "method": {"name": "r²SCAN", "program": "dft", "known_error": "Those of linear gold(I) were 11 to 38% too small, and those of square-planar gold(III) up to 1.9 mm/s off, most of all where the measured one is near zero."}, "notes": ["Spin–orbit coupling is left out, which can move the gradients at and beside Au and In. In our tests it moved some heavy elements' by next to nothing, and Bi's in Bi₂Se₃ by over half.", "The line was fitted to shifts from −1.47 to +2.45 mm/s, so one outside that range may be further off."], "structure": {"cell": {"a": 3.859, "b": 13.384, "c": 7.759}, "sites": [["Ca", "2a", 0, 0, 0], ["Y", "4d", 0, 0.2038, 0.3882], ["Cu", "2a", 0, 0, 0.5868], ["Au", "4e", 0.5, 0.1695, 0.0942], ["In", "2b", 0.5, 0, 0.3429], ["In", "4e", 0.5, 0.1222, 0.717]], "relaxed_in": "r²SCAN", "starting_structure": "a calculated one from the Open Quantum Materials Database"}, "values": {"sites": {"Au": {"isomer_shift_mm_per_s": null, "quadrupole_splitting_mm_per_s": 2.58, "Vzz_1e21_V_per_m2": 24.1, "asymmetry": 0.24, "Vzz_axis": "along a"}}}, "ground_state": {"method": "r²SCAN", "program": "dft", "energy_above_hull_meV_per_atom": 0, "magnetic_order": "none"}, "notes_on_the_results": {"notes": ["The parameters are for atoms at rest. Velocities are for the γ ray of 77.3 keV. The splitting has the sign of eQVzz, for the ground level's tabulated quadrupole moment Q of +547 mb (Stone, IAEA, INDC(NDS)-0833, 2021).", "At Au the isomer shift comes out as +5.58 mm/s.", "By Löwdin's projections in the DFT code, Au's d orbitals hold 9.59 electrons, and dxy + dx²−y² − (dxz + dyz)/2 − dz² is −0.01, with z along the axis of Vzz. These counts move charge from anions to cations, so they compare only between sites with like neighbours, and to about 0.03 electron. A positive imbalance makes Vzz more positive, but uneven p orbitals, which aren't counted, often outweigh it.", "The isomer shift is against a source in Pt, from the density at the nucleus by a straight line that is fitted to the measured shifts of 12 sites. It misses those by nearly a fifth of their range, so the shift isn't given as a value."]}, "run_times": {"this_property": ["r²SCAN single point with electric field gradients (9 atoms, 1,944 k-points): 4.8 min on 4 vCPUs (Intel Xeon).", "r²SCAN single point with electric field gradients on a coarser k-mesh as a check (9 atoms, 960 k-points): 1.9 min on 4 vCPUs (Intel Xeon).", "r²SCAN single point (9 atoms, 480 k-points): 71 s on 4 vCPUs (AMD EPYC).", "Together these used 32 vCPU-minutes."]}}